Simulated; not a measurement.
{"formula": "PbCdIn2Cl6", "space_group": "P4mm", "property": "orbital make-up of the electronic states", "method": {"name": "r²SCAN+rVV10, with Löwdin's projections of the states", "program": "our DFT code", "known_error": "In our tests on 61 crystals, our DFT code and VASP agreed within 0.05 eV on a centre and 1 point on a share nine times in ten, but another choice of orbitals often changes a share by 10 to 60% of itself, and typically moves a centre by 0.1 eV, or by 0.3 for an early metal's d and 0.7 for a metal's p."}, "notes": ["Our DFT code projects the states on free atoms' orbitals, made orthogonal by Löwdin's method, and our own script averages over energy, so counts and shares are approximate.", "A shell's centre is the mean energy of the middle 80% of its filled states, over all its element's atoms, and its marks are the means around their 10% and 90% points. Its count includes its share of the bonds, so a formally empty shell has one too.", "In our tests against measurement (in arXiv:1505.05245 and arXiv:2007.11150), r²SCAN put the d states of Zn and Cd 1.6 to 3.2 eV too high.", "Energies are from the valence-band top, and states are counted down to −17 eV. A shell may have gaps between its marks, so its centre is a mean and needn't be a level. Weight in a distant band can pull a mark far out, and the centre too.", "The shares of the highest filled and the lowest empty state are means over any states that are degenerate with them. Those within 0.3 eV can differ, since a flatter band nearby can outweigh that state.", "The rest of the states lies in shells that aren't named, such as most elements' outer s, or in no orbital, as between the atoms. Most metals' empty p shells aren't projected on, so their neighbours' counts and shares take in part of that weight.", "These states are calculated without spin–orbit coupling, which would split In 5p and Pb 6p.", "The remaining notes are on the crystal's structure and ground state.", "Without spin–orbit coupling, the gap in r²SCAN+rVV10 of a halide of Tl or Pb is typically about 10% too narrow.", "With spin–orbit coupling a gap in r²SCAN+rVV10 is usually too narrow, so it needn't be nearer the real one than the gap without."], "values": {"filled_shells": {"Pb 6s": {"electrons_per_atom": 2.0, "centre_eV": -6.17, "lower_mark_eV": -8.7, "upper_mark_eV": -0.6}, "Pb 6p": {"electrons_per_atom": 1.3, "centre_eV": null, "lower_mark_eV": null, "upper_mark_eV": -2.0}, "Cd 4d": {"electrons_per_atom": 10.0, "centre_eV": -7.43, "lower_mark_eV": -7.7, "upper_mark_eV": -6.7}, "In 5s": {"electrons_per_atom": 2.0, "centre_eV": -1.95, "lower_mark_eV": -4.0, "upper_mark_eV": -0.5}, "In 5p": {"electrons_per_atom": 0.7, "centre_eV": null, "lower_mark_eV": null, "upper_mark_eV": -0.9}, "Cl 3p": {"electrons_per_atom": 5.5, "centre_eV": -2.24, "lower_mark_eV": -4.1, "upper_mark_eV": -1.0}}, "shares_within_0.3_eV_of_the_valence_band_top_percent": {"Cl 3p": 71, "Pb 6s": 22, "In 5s": 4, "Pb 6p": 1, "Cd 4d": 1, "the rest": 1}, "shares_within_0.3_eV_of_the_conduction_band_bottom_percent": {"Pb 6p": 30, "In 5p": 26, "Cl 3p": 8, "In 5s": 1, "the rest": 34}, "shares_of_the_highest_filled_state_percent": {"Cl 3p": 71, "Pb 6s": 26, "Cd 4d": 1, "Pb 6p": 1, "the rest": 1}, "shares_of_the_lowest_empty_state_percent": {"In 5p": 65, "Pb 6p": 23, "Cl 3p": 1, "In 5s": 1, "the rest": 9}}, "structure": {"cell": {"a": 7.413, "c": 5.686}, "sites": [["Pb", "1a", 0, 0, 0], ["Cd", "1b", 0.5, 0.5, 0.005], ["In", "2c", 0.5, 0, 0.5717], ["Cl", "1a", 0, 0, 0.4882], ["Cl", "1b", 0.5, 0.5, 0.4371], ["Cl", "4d", 0.2623, 0.2623, 0.8876]], "relaxed_in": "r²SCAN+rVV10", "starting_structure": "a calculated one from the Alexandria database"}, "ground_state": {"method": "r²SCAN+rVV10", "program": "our DFT code", "energy_above_hull_meV_per_atom": 93, "magnetic_order": "none"}, "notes_on_the_results": {"notes": ["Part of Pb 6p lies far down, among the s bands, which pull its lower mark down to −14.7 eV, and can pull its centre too, which comes out at −5.27 eV, so neither is given as a value.", "Part of In 5p lies far down, among the s bands, which pull its lower mark down to −14.9 eV, and can pull its centre too, which comes out at −4.37 eV, so neither is given as a value."]}, "run_times": {"this_property": ["Our DFT code, r²SCAN+rVV10 single point with density of states (10 atoms, 80 k-points, 640-point k-mesh for the density of states): 42 s on 16 vCPUs (Intel Xeon)."]}}